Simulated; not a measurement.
{"formula": "HgCdTe2", "space_group": "Pmn2_1", "property": "point defect", "of": {"defect": "Cd on Hg's site"}, "method": {"name": "HSE06 supercell at one k-point, with the atoms held where r²SCAN+rVV10 left them after a search in PBEsol, and corrected for its size", "program": "VASP 6.6.1, with our DFT code for the band gap and the permittivities, and pydefect 0.10.1 for the correction"}, "notes": ["An electron that might trap itself beside it wasn't sought. Only the nearest neighbours are listed, so longer bonds may be left out.", "The remaining notes are on the crystal's structure and ground state.", "The ground state's two gaps alone don't show whether spin–orbit coupling has inverted the bands.", "With spin–orbit coupling a gap in r²SCAN+rVV10 is usually too narrow, unless the bands are inverted, so it needn't be nearer the real one than the gap without."], "caution": "Some of these results are doubtful; see the notes after them.", "structure": {"cell": {"a": 4.604, "b": 7.965, "c": 7.568}, "sites": [["Hg", "2a", 0, 0.0829, 0], ["Cd", "2a", 0, 0.4177, 0.4997], ["Te", "2a", 0, 0.0841, 0.3739], ["Te", "2a", 0, 0.4173, 0.8729]], "relaxed_in": "r²SCAN+rVV10", "starting_structure": "a calculated one from the Alexandria database"}, "values": {"host_band_gap_eV": 0.72, "stable_charges": [0], "transition_levels": []}, "ground_state": {"method": "r²SCAN+rVV10", "program": "our DFT code", "energy_above_hull_meV_per_atom": 9, "magnetic_order": "none"}, "notes_on_the_results": {"notes": ["Charges from +2 to −2 were calculated, in a supercell of 48 atoms whose images lie 11.0 Å apart. There, at one mean-value k-point, away from Γ, VASP relaxed 17 defect structures with PBEsol, and then, with r²SCAN+rVV10, the best at each charge that the defect held. A relaxation stops, often at its first step in the second functional, once it is predicted to gain under 4 meV more in the first or 8 meV in the second, and that gain is counted. One that runs out of steps may have up to 50 meV left. The size correction (after Kumagai and Oba) uses a static permittivity of 13.5 to 14.5 by axis, from our DFT code's perturbation theory with r²SCAN. That functional gives this crystal a direct gap of only 0.34 eV, so the permittivity is a rough one, from a coarse k-mesh that avoids the points of high symmetry.", "VASP then ran HSE06 on one of the defect's structures and on the perfect cell, with the atoms held. Those are the states that were stable in r²SCAN or might become so, and the hybrid hasn't tested any other charge. The valence-band top is the perfect cell's highest level, moved by r²SCAN's step from its k-point to the true top, and the gap of 0.7 eV is HSE06's by our DFT code. These values leave out spin–orbit coupling, which narrows the ground state's gap by 0.23 eV.", "The defect is neutral at every Fermi level, with no level found in the gap. No positive state was found to be stable in the gap. No negative state was found to be stable in the gap.", "Counting from the valence-band top, the study from r²SCAN+rVV10's energies, in the same gap, has no level in the gap.", "At a charge of 0, it has 4 Te at 2.82 Å, where Hg had 4 Te at 2.83 Å.", "Another form of this crystal is 5 meV per atom lower, so this one may be unstable to a distortion that this supercell can't hold.", "The remaining notes are on the crystal's structure and ground state.", "In r²SCAN+rVV10, a gap as narrow as this crystal's is often half the real one, or less."], "on_the_method": {"known_error": "This sort of defect wasn't checked systematically, but donors' levels deeper than 0.1 eV were 0.3 eV from measured ones on average, and anion vacancies' 0.5 eV."}}, "run_times": {"this_property": ["Our DFT code, r²SCAN single point, 2 runs (8 atoms): 10 s (45 k-points) and 20 s (144 k-points) on 4 vCPUs.", "Our DFT code, r²SCAN single point with band energies (8 atoms, 90 k-points, bands at 111 k-points): 14 s on 16 vCPUs (AMD EPYC).", "Our DFT code, r²SCAN single point with band energies, 2 runs (8 atoms, 90 k-points, bands at 4 k-points): 15 to 18 s each on 4 vCPUs (AMD EPYC).", "Our DFT code, HSE06 single point (8 atoms, 54 k-points): 1.8 min on 16 vCPUs (AMD EPYC).", "Our DFT code, r²SCAN single point with band energies (8 atoms, 72 k-points, bands at 4 k-points): 15 s on 4 vCPUs (AMD EPYC).", "Our DFT code, r²SCAN DFPT permittivity and Born charges with their ground state (8 atoms, 45 k-points): 3.0 min on 16 vCPUs (AMD EPYC).", "Our DFT code, r²SCAN DFPT Γ-point phonons with their ground state (8 atoms, 45 k-points): 15 min on 16 vCPUs (AMD EPYC).", "pydefect, finite-size charge corrections, 14 runs: 2 to 4 s each on 4 vCPUs (Intel Xeon), summing to 36 s.", "Its runs, timed or not, include those on the perfect crystal, and the semilocal search for the defect's structures."]}}